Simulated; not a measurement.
{"material": "amorphous SiO₂/largely crystalline HfO₂ with an oxide layer of 75% Ca and 25% V", "family": "dipole layers between amorphous silica and largely crystalline hafnia", "design": {"dopant": "Ca", "codopant": "V", "share": 25}, "added_cations_1e14_per_cm2": {"Ca": 5.44, "V": 1.81}, "method": "Learned potentials made this structure. NEP89 quenched the two films, and PET-MAD relaxed them, and then, with every mass set to 25 u, melted the middle of the stack at 5000 K, held it at 3200 K for 4.5 ps, cooled it to 1400 K in 9 ps and then to 100 K, and relaxed it. r²SCAN at 500 eV (PAW, Γ point, dipole correction) then relaxed it for up to 12 steps, towards 0.12 eV/Å. Atoms tagged 0 stayed where the potentials put them, and those tagged 2 moved as one body. The undoped stacks' and crystalline oxides' values were calculated beforehand in the DFT code, with the same PAW files. A threshold shift is the vacuum step of a blank, which is the same stack with a layer of HfO₂, less this stack's.", "check_against_measurements": "This method missed its check: for six elements, differences between mean shifts were 0.32 V off, where 0.25 was allowed and predicting no change gives 0.44. That supports a large change's direction, and not its size. The other quantities are unchecked. No measured shift was compared for Ca. No measured shift was compared for V.", "limits": "There is no silicon channel, gate metal or fixed charge, and the layer was put at the interface by hand. The potentials have no explicit long-range electrostatics. PET-MAD's energies favour large dipoles more than r²SCAN's do, so it probably exaggerates differences between layers. The slab's free faces can set its gap. The melt's height is fixed by an assumed volume for each oxide, which the added thickness mostly repeats.", "note": "This is one small glass. Its step scatters from glass to glass by 0.6 to 1.2 V, depending on the layer, so only the mean of many is a prediction. A state's shares are as the DFT code divides it among the atoms, and another division would give other shares.", "zero_of_the_shifts": "The blank only adds HfO₂ to HfO₂, which should shift nothing, yet its vacuum step lies 0.26 ± 0.05 V from that of the stack with no layer, for an unknown cause. So the zero of these shifts is unsure by about that much, and those from the blank were mostly more negative than the measured ones.", "threshold_shift_of_all_cells_V": {"mean": -0.585, "standard_error": 0.078, "cells": 127, "mean_from_the_stack_with_no_layer": -0.326}, "r2SCAN": {"vacuum_step_hafnia_less_silica_eV": -1.459, "slab_gap_eV": 1.488, "highest_filled_state_shares": {"Si": 0.04, "O": 0.94, "Hf": 0.0, "Ca": 0.02, "V": 0.0}, "lowest_empty_state_shares": {"Si": 0.0, "O": 0.25, "Hf": 0.02, "Ca": 0.0, "V": 0.73}, "threshold_shift_V": -0.373, "largest_force_left_eV_per_angstrom": 0.113, "dopants": {"Ca": {"effective_coordination_number": 4.79, "oxygen_bond_angstrom": 2.394, "share_of_its_oxygens_on_Si": 0.48, "share_of_its_oxygens_on_Hf": 0.56}, "V": {"effective_coordination_number": 4.43, "oxygen_bond_angstrom": 1.766, "share_of_its_oxygens_on_Si": 0.11, "share_of_its_oxygens_on_Hf": 0.78}}, "Si_O_Si_bridges": 43, "oxygens_on_one_Si": 11, "O_O_bonds": 0}, "structure_from_the_learned_potentials": {"cell_angstrom": [10.5, 10.5, 29.0], "elements": "Si O O O O Si O Si O O O O O O O O Si O O O O Si Si O Si Si Si Si O O O O O O O O O Si O O O Si Si O O O Si O Si Si Si Si O O Si O O O O O O O Si Si O O Si Si O Si O O Hf O O O Hf O O Hf O Hf Hf Hf O O O Hf Hf Hf O O O O O O O O O O O Hf O Hf Hf O O O Hf Hf O Hf O Hf O O O O O Hf Hf O O O O O Hf O O O O Hf Hf O Hf O O O O O O O Hf Hf O O O O O Ca O O O V Ca O Ca O Ca Ca V Ca O", "tags": "1111100110011010000000000111011101111111110010011001101101101011000000012121111111212112121212121221222211211111112122222122211122122111222212221111111111111111111", "positions_angstrom": [[1.783, 9.804, 11.313], [2.196, 1.706, 14.458], [6.156, 9.286, 15.336], [2.04, 8.269, 10.861], [4.228, 10.345, 10.536], [8.188, 0.898, 6.823], [1.486, 5.811, 5.174], [5.702, 9.956, 13.922], [10.281, 7.482, 11.635], [5.612, 6.841, 7.171], [10.018, 4.666, 8.433], [8.419, 3.317, 10.077], [0.265, 10.019, 11.846], [2.063, 1.444, 7.794], [8.836, 9.152, 10.262], [3.98, 1.221, 5.845], [5.26, 0.381, 6.416], [0.76, 6.857, 7.489], [5.217, 0.581, 8.017], [10.128, 4.132, 5.927], [8.543, 2.496, 7.15], [6.962, 6.324, 7.969], [1.515, 7.2, 6.083], [6.756, 0.891, 6.011], [4.861, 9.972, 9.125], [1.207, 6.678, 11.248], [9.517, 2.225, 10.576], [2.833, 0.25, 14.209], [9.312, 0.175, 5.849], [2.57, 3.924, 12.472], [6.909, 5.227, 14.303], [2.5, 6.554, 12.38], [3.102, 7.544, 6.297], [9.188, 0.951, 14.358], [5.555, 8.652, 13.017], [6.771, 0.531, 13.271], [6.268, 9.297, 9.693], [0.904, 3.892, 12.299], [1.813, 0.222, 9.991], [10.139, 1.442, 9.278], [6.691, 5.418, 9.322], [6.052, 4.616, 13.041], [1.259, 4.335, 5.888], [4.125, 8.691, 8.432], [1.539, 6.006, 9.728], [7.865, 5.227, 7.104], [2.407, 1.551, 6.164], [8.603, 9.288, 12.878], [9.619, 8.916, 11.627], [0.943, 5.465, 8.31], [9.067, 4.085, 7.182], [7.754, 9.154, 9.094], [3.185, 5.226, 14.751], [0.387, 9.993, 7.713], [8.375, 0.454, 13.034], [5.767, 3.038, 10.291], [1.448, 0.438, 5.468], [8.723, 1.286, 11.693], [7.096, 4.729, 11.815], [7.754, 7.709, 8.402], [0.383, 2.747, 11.285], [8.077, 10.421, 8.168], [6.954, 4.078, 10.306], [3.233, 5.303, 13.143], [0.643, 8.482, 5.531], [5.111, 9.277, 6.092], [0.287, 9.986, 6.09], [4.492, 8.036, 6.975], [2.027, 2.975, 5.43], [0.948, 0.635, 8.714], [1.867, 4.512, 7.391], [0.435, 5.299, 11.782], [8.416, 9.714, 22.287], [2.649, 7.798, 18.346], [4.535, 9.708, 23.774], [4.371, 9.407, 17.649], [4.339, 1.114, 19.631], [0.408, 2.517, 19.514], [8.428, 2.643, 20.096], [9.688, 4.282, 19.667], [8.194, 4.495, 18.207], [4.354, 7.916, 19.481], [0.581, 0.953, 23.384], [2.302, 9.664, 17.478], [7.301, 0.966, 22.004], [8.763, 6.094, 20.188], [6.049, 0.722, 18.666], [5.833, 0.96, 23.398], [7.71, 4.58, 16.074], [3.173, 6.198, 22.293], [3.652, 9.734, 20.169], [1.726, 9.7, 23.812], [3.223, 2.816, 20.16], [4.536, 6.202, 23.775], [8.712, 9.741, 20.242], [1.728, 6.198, 23.812], [0.831, 9.893, 18.949], [6.981, 6.214, 23.826], [1.731, 2.699, 23.811], [5.711, 6.125, 19.342], [4.586, 4.458, 21.81], [0.584, 7.951, 23.389], [4.582, 0.956, 21.812], [0.583, 4.451, 23.388], [6.26, 9.75, 17.299], [2.559, 9.817, 15.474], [4.538, 2.71, 23.767], [6.488, 8.401, 18.752], [0.411, 2.492, 15.248], [7.527, 6.647, 18.641], [4.788, 5.63, 12.635], [7.203, 2.444, 18.306], [7.186, 6.467, 16.693], [1.952, 3.134, 18.431], [9.828, 0.965, 21.8], [5.689, 2.936, 19.544], [9.833, 7.959, 21.805], [4.586, 7.95, 21.815], [9.786, 9.714, 23.758], [5.832, 4.46, 23.4], [8.419, 6.214, 22.293], [0.941, 8.152, 16.485], [7.304, 7.962, 22.007], [6.981, 2.712, 23.82], [6.978, 9.712, 23.817], [0.159, 0.768, 16.455], [4.526, 4.578, 19.698], [1.561, 3.477, 16.493], [2.055, 0.951, 21.996], [9.787, 6.209, 23.766], [2.934, 1.21, 18.114], [8.417, 2.715, 22.289], [3.172, 9.702, 22.295], [9.446, 7.414, 18.079], [9.93, 0.631, 19.692], [9.426, 6.738, 15.371], [9.83, 4.462, 21.804], [2.059, 7.949, 22.003], [7.303, 4.467, 22.009], [2.055, 4.45, 21.998], [3.343, 6.251, 20.236], [9.789, 2.71, 23.76], [5.834, 7.958, 23.402], [3.171, 2.702, 22.29], [9.076, 3.05, 16.046], [6.253, 3.477, 16.729], [8.796, 1.062, 18.077], [3.528, 4.413, 17.98], [0.208, 3.65, 13.725], [2.147, 5.898, 16.785], [7.173, 1.013, 16.397], [8.675, 9.366, 16.277], [2.614, 10.208, 12.671], [9.788, 7.916, 16.484], [4.77, 1.796, 11.723], [0.834, 4.964, 18.756], [4.323, 7.914, 11.376], [5.35, 3.245, 13.47], [4.129, 3.186, 15.406], [7.287, 7.491, 14.37], [8.909, 0.651, 16.252], [0.503, 7.729, 19.796], [4.468, 0.512, 14.137]]}, "structure_after_r2SCAN": {"cell_angstrom": [10.5, 10.5, 29.0], "elements": "Si O O O O Si O Si O O O O O O O O Si O O O O Si Si O Si Si Si Si O O O O O O O O O Si O O O Si Si O O O Si O Si Si Si Si O O Si O O O O O O O Si Si O O Si Si O Si O O Hf O O O Hf O O Hf O Hf Hf Hf O O O Hf Hf Hf O O O O O O O O O O O Hf O Hf Hf O O O Hf Hf O Hf O Hf O O O O O Hf Hf O O O O O Hf O O O O Hf Hf O Hf O O O O O O O Hf Hf O O O O O Ca O O O V Ca O Ca O Ca Ca V Ca O", "tags": "1111100110011010000000000111011101111111110010011001101101101011000000012121111111212112121212121221222211211111112122222122211122122111222212221111111111111111111", "positions_angstrom": [[1.619, 9.69, 11.266], [1.879, 1.458, 13.979], [5.981, 9.204, 15.204], [1.814, 8.201, 10.685], [4.179, 10.374, 10.492], [8.188, 0.898, 6.823], [1.486, 5.811, 5.174], [5.561, 9.92, 13.798], [10.168, 7.426, 11.702], [5.612, 6.841, 7.171], [10.018, 4.666, 8.433], [8.273, 3.242, 9.965], [0.16, 9.969, 11.896], [2.063, 1.444, 7.794], [8.876, 9.118, 10.199], [3.98, 1.221, 5.845], [5.26, 0.381, 6.416], [0.76, 6.857, 7.489], [5.217, 0.581, 8.017], [10.128, 4.132, 5.927], [8.543, 2.496, 7.15], [6.962, 6.324, 7.969], [1.515, 7.2, 6.083], [6.756, 0.891, 6.011], [4.861, 9.972, 9.125], [1.054, 6.634, 11.167], [9.362, 2.158, 10.494], [2.693, 0.074, 14.02], [9.312, 0.175, 5.849], [2.387, 3.918, 12.292], [6.666, 5.073, 14.169], [2.281, 6.528, 12.349], [3.102, 7.544, 6.297], [9.104, 0.919, 14.146], [5.45, 8.62, 12.876], [6.644, 0.515, 13.248], [6.267, 9.311, 9.696], [0.707, 3.908, 12.208], [1.739, 0.235, 10.046], [10.132, 1.465, 9.229], [6.644, 5.416, 9.294], [5.826, 4.511, 12.884], [1.259, 4.335, 5.888], [4.125, 8.691, 8.432], [1.581, 5.954, 9.706], [7.865, 5.227, 7.104], [2.407, 1.551, 6.164], [8.423, 9.236, 12.783], [9.519, 8.859, 11.625], [0.943, 5.465, 8.31], [9.067, 4.085, 7.182], [7.744, 9.155, 9.083], [3.059, 5.148, 14.622], [0.387, 9.993, 7.713], [8.206, 0.398, 12.894], [5.571, 3.06, 10.118], [1.448, 0.438, 5.468], [8.512, 1.16, 11.504], [6.94, 4.594, 11.728], [7.754, 7.709, 8.402], [0.132, 2.645, 11.389], [8.077, 10.421, 8.168], [6.818, 4.021, 10.191], [3.067, 5.263, 13.024], [0.643, 8.482, 5.531], [5.111, 9.277, 6.092], [0.287, 9.986, 6.09], [4.492, 8.036, 6.975], [2.027, 2.975, 5.43], [0.948, 0.635, 8.714], [1.867, 4.512, 7.391], [0.224, 5.222, 11.509], [8.288, 9.567, 22.081], [2.568, 7.643, 18.118], [4.407, 9.56, 23.567], [4.287, 9.307, 17.506], [4.218, 0.954, 19.442], [0.312, 2.387, 19.349], [8.309, 2.515, 19.911], [9.575, 4.131, 19.447], [8.069, 4.313, 17.991], [4.252, 7.764, 19.28], [0.453, 0.806, 23.178], [2.216, 9.525, 17.331], [7.173, 0.818, 21.797], [8.676, 5.967, 19.947], [5.981, 0.546, 18.595], [5.705, 0.813, 23.191], [7.533, 4.377, 15.872], [3.045, 6.052, 22.086], [3.504, 9.579, 19.967], [1.598, 9.554, 23.605], [3.075, 2.662, 19.947], [4.407, 6.055, 23.568], [8.674, 9.552, 20.017], [1.6, 6.051, 23.605], [0.722, 9.811, 18.748], [6.853, 6.067, 23.619], [1.602, 2.552, 23.604], [5.59, 5.93, 19.115], [4.457, 4.311, 21.603], [0.456, 7.804, 23.182], [4.454, 0.808, 21.606], [0.454, 4.304, 23.181], [6.181, 9.632, 17.163], [2.418, 9.754, 15.352], [4.41, 2.563, 23.56], [6.372, 8.208, 18.55], [0.308, 2.357, 14.939], [7.396, 6.457, 18.403], [4.608, 5.589, 12.476], [7.042, 2.304, 18.162], [7.068, 6.271, 16.46], [1.83, 2.942, 18.186], [9.7, 0.818, 21.594], [5.53, 2.792, 19.362], [9.705, 7.812, 21.598], [4.458, 7.803, 21.609], [9.658, 9.567, 23.552], [5.704, 4.314, 23.193], [8.291, 6.067, 22.086], [0.812, 8.064, 16.305], [7.176, 7.815, 21.801], [6.853, 2.565, 23.613], [6.85, 9.565, 23.61], [0.001, 0.718, 16.298], [4.354, 4.437, 19.492], [1.562, 3.16, 16.21], [1.927, 0.804, 21.79], [9.659, 6.062, 23.56], [2.851, 1.064, 17.9], [8.289, 2.568, 22.082], [3.043, 9.554, 22.088], [9.237, 7.328, 17.772], [9.816, 0.527, 19.495], [9.25, 6.843, 15.044], [9.702, 4.315, 21.597], [1.931, 7.802, 21.796], [7.175, 4.32, 21.802], [1.927, 4.303, 21.791], [3.223, 6.103, 20.026], [9.661, 2.563, 23.554], [5.706, 7.811, 23.195], [3.043, 2.555, 22.083], [8.935, 2.86, 15.808], [6.074, 3.326, 16.556], [8.678, 0.994, 17.906], [3.372, 4.256, 17.765], [0.145, 3.86, 13.716], [1.985, 5.801, 16.648], [7.011, 0.937, 16.284], [8.539, 9.377, 16.08], [2.586, 9.799, 12.575], [9.643, 7.929, 16.216], [4.252, 1.988, 11.415], [0.655, 4.758, 18.398], [4.108, 7.946, 11.318], [5.048, 3.171, 13.27], [3.983, 3.129, 15.327], [7.042, 7.363, 14.208], [8.777, 0.688, 16.062], [0.14, 7.72, 19.564], [4.295, 0.447, 14.012]]}, "run_times": ["melt and quench of 2 cells with the learned potential PET-MAD, 64 runs (163 atoms): 2,409 to 5,309 s each on 4 vCPUs (AMD EPYC, Intel Xeon).", "r²SCAN relaxation, 127 runs (163 atoms): 123 to 1,104 s each on 16 vCPUs (AMD EPYC, Intel Xeon).", "HSE06 single point, 4 runs (163 atoms): 705 to 958 s each on 16 vCPUs (AMD EPYC, Intel Xeon)."]}